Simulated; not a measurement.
{"formula": "Sc2AgAl", "space_group": "Fm-3m", "property": "orbital make-up of the electronic states", "method": {"name": "r²SCAN, with Löwdin's projections of the states", "program": "our DFT code", "known_error": "In our tests on 61 crystals, our DFT code and VASP agreed within 0.05 eV on a centre and 1 point on a share nine times in ten, but another choice of orbitals often changes a share by 10 to 60% of itself, and typically moves a centre by 0.1 eV, or by 0.3 for an early metal's d and 0.7 for a metal's p."}, "notes": ["Our DFT code projects the states on free atoms' orbitals, made orthogonal by Löwdin's method, and our own script averages over energy, so counts and shares are approximate.", "A shell's centre is the mean energy of the middle 80% of its filled states, over all its element's atoms, and its marks are the means around their 10% and 90% points. Its count includes its share of the bonds, so a formally empty shell has one too.", "Energies are from the Fermi level, and states are counted down to −12 eV, or −17 for Sc 3d and Al 3p. A shell may have gaps between its marks, so its centre is a mean and needn't be a level. Weight in a distant band can pull a mark far out, and the centre too.", "Densities of states are of both spins, and are converged to about 5%, except beside narrow peaks and in dips. Those at the Fermi level are averaged over about 0.1 eV, so beside a steep edge they take in its tail.", "The rest of the states lies in shells that aren't named, such as most elements' outer s, or in no orbital, as between the atoms. Most metals' empty p shells aren't projected on, so their neighbours' counts and shares take in part of that weight.", "The d shell of Sc is wide enough to take in part of the neighbours' states, so its weight in the filled states and at the Fermi level can be too high."], "values": {"filled_shells": {"Sc 3d": {"electrons_per_atom": 1.8, "centre_eV": -1.72, "lower_mark_eV": -4.9, "upper_mark_eV": -0.2}, "Ag 4d": {"electrons_per_atom": 9.7, "centre_eV": -5.29, "lower_mark_eV": -5.6, "upper_mark_eV": -4.6}, "Al 3p": {"electrons_per_atom": 2.9, "centre_eV": -2.03, "lower_mark_eV": -4.8, "upper_mark_eV": -0.5}}, "states_at_the_fermi_level_per_eV_per_atom": 0.58, "mean_states_per_eV_per_atom_in_ranges_from_the_fermi_level": {"−1.5 to 0 eV": 0.64, "−0.3 to 0 eV": 0.55, "0 to 0.3 eV": 0.83, "0 to 1.5 eV": 0.95}, "shares_at_the_fermi_level_percent": {"Sc 3d": 76, "Al 3p": 8, "Ag 4d": 4, "the rest": 12}, "states_at_the_fermi_level_per_eV_per_atom_of_its_element": {"Sc 3d": 0.89, "Ag 4d": 0.09, "Al 3p": 0.19}}, "structure": {"cell": {"a": 6.835}, "sites": [["Sc", "8c", 0.25, 0.25, 0.25], ["Ag", "4a", 0, 0, 0], ["Al", "4b", 0.5, 0.5, 0.5]], "relaxed_in": "r²SCAN", "starting_structure": "a calculated one from the Alexandria database"}, "ground_state": {"method": "r²SCAN", "program": "our DFT code", "energy_above_hull_meV_per_atom": 7, "magnetic_order": "none"}, "notes_on_the_results": {"notes": ["Within 1.5 eV of the Fermi level the density of states, per eV and atom and averaged over about 0.1 eV, is highest (1.28) at +1.00 eV. Within 1.5 eV of the Fermi level it is lowest (0.54) at −0.10 eV."]}, "run_times": {"this_property": ["Our DFT code, r²SCAN single point with density of states (4 atoms, 9×9×9 k-mesh, 17×17×17 k-mesh for the density of states): 12 s on 4 vCPUs (AMD EPYC)."]}}